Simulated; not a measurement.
{"formula": "Ba2CaF8", "space_group": "Cm", "property": "effective masses", "method": {"name": "r²SCAN without spin–orbit coupling or phonons, as the bare bands' conductivity masses, averaged over each edge's carriers at 300 K", "program": "The DFT code and BoltzTraP2 26.3.1"}, "notes": ["A carrier's mass is the harmonic mean over directions.", "The distance to the next band is the least at one k-point, among the states within 0.1 eV of the edge.", "A density-of-states mass is that of one band with both spins which would hold as many carriers.", "The moments are held in their order, which a real crystal may have lost at 300 K. Another order, even of nearly the same energy, can halve or double a heavy mass.", "Values are capped at 50 mₑ. A heavier mass is only rough, and the interpolation's noise can make it far too light.", "Coordinates of k are in the reciprocal axes of the conventional cell.", "The remaining notes are on the crystal's structure and ground state.", "Where the moments lie on non-metals, the gap in r²SCAN can be far narrower than a hybrid functional's.", "r²SCAN can choose the wrong magnetic order, or give one to a crystal that really has none."], "caution": "Some of these results are doubtful; see the notes after them.", "structure": {"cell": {"a": 6.975, "b": 13.117, "c": 4.32, "beta": 121.5}, "sites": [["Ba", "4b", 0, 0.1659, 0], ["Ca", "2a", 0.449, 0, 0.8717], ["F", "2a", 0.2687, 0, 0.2197], ["F", "2a", 0.7816, 0, 0.9112], ["F", "4b", 0.012, 0.3215, 0.4846], ["F", "4b", 0.1953, 0.3589, 0.2685], ["F", "4b", 0.2399, 0.1449, 0.7045]], "relaxed_in": "r²SCAN", "starting_structure": "a calculated one from the Alexandria database"}, "values": {"electron_mass_mₑ": 9.5, "electron_masses_by_direction_mₑ": {"at 11° from [10−1]": 3.6, "at 19° from [101]": 37, "along b": "over 50"}, "electron_density_of_states_mass_mₑ": 15, "effective_density_of_conduction_states_at_300_K_per_cm3": 1.4e+21, "conduction_bottom_at": "zone-boundary point k = (1, 0, −0.5)", "distance_to_the_next_conduction_band_of_its_spin_eV": 0.0, "distance_to_the_conduction_bottom_of_the_other_spin_eV": "over 5", "hole_mass_mₑ": 5.3, "hole_masses_by_direction_mₑ": {"along b": 2.6, "at 8° from the normal to the ab plane": 8.5, "at 8° from a": 16}, "hole_density_of_states_mass_mₑ": 5.0, "effective_density_of_valence_states_at_300_K_per_cm3": 2.8e+20, "valence_top_at": "Γ", "distance_to_the_next_valence_band_of_its_spin_eV": 0.1, "distance_to_the_valence_top_of_the_other_spin_eV": 0.08}, "ground_state": {"method": "r²SCAN", "program": "dft", "energy_above_hull_meV_per_atom": 51, "magnetic_order": "ferromagnetic", "kind_of_order_is_decided_in_this_method": false}, "notes_on_the_results": {"notes": ["Electrons, whose edge lies at the zone-boundary point k = (1, 0, −0.5): 3.60 mₑ at 11° from [10−1], 37.1 at 19° from [101] and 110 along b, with a harmonic mean of 9.55. Their density-of-states mass, that of one band with both spins which would hold as many carriers as all their valleys do, is 14.8 mₑ. At the edge's own wavevector, the next band of its spin lies 0.06 eV higher. Among the states within 0.1 eV of the edge, that vertical distance falls to zero. The other spin's edge lies about 6.77 eV higher.", "The gap of these bands, 1.29 eV, is well under HSE06's, 3.03, so their edges may be other states than the real ones, or have other shapes.", "The remaining notes are on the crystal's structure and ground state.", "The magnetic order is undecided, since the lowest states are too close to rank with confidence."], "on_the_method": {"known_error": "We have no test on magnets or on bands as narrow as its electrons' and holes', whose masses depend strongly on the functional, and whose real carriers often hop as small polarons."}}, "run_times": {"this_property": ["r²SCAN single point with band energies, 6 runs (11 atoms, 240 k-points, spin-polarised): from 13 s (bands at 1 k-point) to 48 s (bands at 320 k-points) on 16 vCPUs (AMD EPYC), summing to 3.3 min.", "BoltzTraP2, band interpolation and Boltzmann transport (11 atoms, 10 bands, 631 irreducible k-points): 18 s on 4 vCPUs (AMD EPYC).", "Together these used 54 vCPU-minutes."]}}